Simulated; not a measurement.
{"series": "Sr on Bi's site in different crystals", "what_changes": "the host, in order of its band gap", "about": "These values are gathered from the members' own records, and the series may have further members that aren't given here. A pair of members is compared in the methods that have both. The methods disagree on it if two put it in opposite orders, each by more than any stated margin, and it's otherwise too close to tell if one is within that margin. Signs are counted likewise. A percentage is null where the mean size is within the margin. Agreement between methods doesn't show that they're right.", "quantities": [{"quantity": "the acceptor level, at which it turns negative, in eV above the valence-band top", "methods_and_checks": ["Each member is one guest atom in a supercell at one k-point, corrected for the cell's size, and usually by a larger cell in r²SCAN, which in narrow gaps has four. With VASP its structures were searched for in PBEsol and relaxed in r²SCAN, with rVV10 where that is named. The hybrids HSE06 and DD-RSH-CAM, in our DFT code, start mainly from those and from each other's, and r²SCAN's levels are set against HSE06's band edges, so the three aren't independent. Spin–orbit coupling is left out. Where an element has several sites, members may be on different ones. A value that isn't settled is left out, and the members' own records have further doubts. On 104 measured levels r²SCAN was 14% of the gap off on average, which passed our mark. It missed on 3d metals on a site and in Ge. On 105 measured levels HSE06 was 13% of the gap off on average, which passed our mark. It missed on 3d metals on a site, on interstitials and in Ge. On 98 measured levels DD-RSH-CAM was 16% of the gap off on average, which passed our mark. It missed on 3d metals on a site, on interstitials, in Ge, on single acceptors, on interstitial hydrogen and on 3d metals. The tests of the method as it's run here weren't blind: the calculation, and our rules for which values count, were refined after results on those cases had been seen, though nothing was fitted to them. In earlier blind tests against measurement, all three passed our mark on hydrogen and missed it on single donors, and r²SCAN passed it on 3d metals and missed it on single acceptors. A level in the gap is never negative, so the tally of signs says nothing here."], "members": [{"member": "BiSbTe3 (P2/m)", "note": "A hydrogen-like model gives it in each method.", "r²SCAN+rVV10": 0.0, "HSE06": 0.0, "DD-RSH-CAM": 0.0}, {"member": "Bi2Se3 (R-3m)", "note": "A hydrogen-like model gives it in each method.", "r²SCAN+rVV10": 0.0, "HSE06": 0.0, "DD-RSH-CAM": 0.0}, {"member": "Bi2Te3 (R-3m)", "note": "A hydrogen-like model gives it in each method.", "r²SCAN+rVV10": 0.0, "HSE06": 0.0, "DD-RSH-CAM": 0.0}], "agreement": {"margin": 0.05, "all methods": {"on_each_member's_sign": {"agree": 0, "disagree": 0, "too_close_to_tell": 3}, "on_each_pair's_order": {"agree": 0, "disagree": 0, "too_close_to_tell": 3}}, "HSE06 against r²SCAN+rVV10": {"on_each_member's_sign": {"agree": 0, "disagree": 0, "too_close_to_tell": 3}, "on_each_pair's_order": {"agree": 0, "disagree": 0, "too_close_to_tell": 3}, "mean_difference": 0.0, "mean_absolute_difference_as_percent_of_the_mean_size": null, "mean_absolute_difference_in_changes_between_members_as_percent_of_their_mean_size": null}, "DD-RSH-CAM against r²SCAN+rVV10": {"on_each_member's_sign": {"agree": 0, "disagree": 0, "too_close_to_tell": 3}, "on_each_pair's_order": {"agree": 0, "disagree": 0, "too_close_to_tell": 3}, "mean_difference": 0.0, "mean_absolute_difference_as_percent_of_the_mean_size": null, "mean_absolute_difference_in_changes_between_members_as_percent_of_their_mean_size": null}}}, {"quantity": "formation energy from the elements at 0 K, with the Fermi level in mid-gap, in eV", "methods_and_checks": ["The guest comes from its element at 0 K, and any atom that it replaces returns to its own, so no compound limits their chemical potentials. The Fermi level is in the middle of HSE06's gap, and each method has its own lowest charge there. The elements have r²SCAN's structures and magnetic orders in each method, but for weak moments and moves worth under 0.05 eV, and any change that r²SCAN found in a larger supercell is added in each. Unless it's noted otherwise, the r²SCAN and rev-vdW-DF2 values are VASP's, shifted by our DFT code's difference from it on single points in r²SCAN. The HSE06 value comes from the same code and supercells as its levels, with no dispersion forces. The rev-vdW-DF2 value comes from single points in VASP on r²SCAN's structures and spins, at each charge within 0.5 eV of the lowest in r²SCAN. HSE06's and rev-vdW-DF2's formation energies haven't been checked against measurements."], "members": [{"member": "BiSbTe3 (P2/m)", "r²SCAN+rVV10": -2.95, "HSE06": -2.9, "rev-vdW-DF2": -2.58}, {"member": "Bi2Se3 (R-3m)", "r²SCAN+rVV10": -3.21, "HSE06": -3.09, "rev-vdW-DF2": -2.77}, {"member": "Bi2Te3 (R-3m)", "r²SCAN+rVV10": -2.86, "HSE06": -2.79, "rev-vdW-DF2": -2.45}], "agreement": {"margin": 0.1, "all methods": {"on_each_member's_sign": {"agree": 3, "disagree": 0}, "on_each_pair's_order": {"agree": 2, "disagree": 0, "too_close_to_tell": 1}}, "HSE06 against r²SCAN+rVV10": {"on_each_member's_sign": {"agree": 3, "disagree": 0}, "on_each_pair's_order": {"agree": 2, "disagree": 0, "too_close_to_tell": 1}, "mean_difference": 0.08, "mean_absolute_difference_as_percent_of_the_mean_size": 2.7, "mean_absolute_difference_in_changes_between_members_as_percent_of_their_mean_size": 20.0}, "rev-vdW-DF2 against r²SCAN+rVV10": {"on_each_member's_sign": {"agree": 3, "disagree": 0}, "on_each_pair's_order": {"agree": 2, "disagree": 0, "too_close_to_tell": 1}, "mean_difference": 0.407, "mean_absolute_difference_as_percent_of_the_mean_size": 13.5, "mean_absolute_difference_in_changes_between_members_as_percent_of_their_mean_size": 20.0}}}]}